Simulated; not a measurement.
{"formula": "Ca2MgV2O8·2H2O", "space_group": "P-1", "property": "spin–orbit splittings at the band edges", "method": {"name": "r²SCAN with spin–orbit coupling", "program": "dft", "known_error": "In our tests on 11 semiconductors with no atom heavier than tellurium, r²SCAN's split-off energies were typically 5% under the measured ones (in Carrier and Wei, arXiv:cond-mat/0403409), while its gaps are usually too narrow, and its spin splittings have had only one test against measurement (Sakano et al., arXiv:1205.3005)."}, "notes": ["The bands, and so the gap, were made self-consistent with spin–orbit coupling, with no atom moved.", "The crystal has an inversion, which with time reversal keeps every level twofold, so no band's spins are split.", "Coordinates of k are in the reciprocal axes of the conventional cell.", "The remaining notes are on the crystal's structure and ground state.", "In our tests on thirteen oxides of pentavalent V, the gap in r²SCAN was from 13% narrower than the measured one to 30% wider, and more often wider."], "values": {"r²SCAN_gap_without_the_coupling_eV": 4.1, "r²SCAN_gap_with_the_coupling_eV": 4.1, "valence_top_at": "zone-boundary point k = (0, 0.5, −0.5)", "conduction_bottom_at": "Γ", "valence_spin_splitting_meV": 0, "valence_spin_splitting_coefficient_α_eV_Å": 0, "conduction_spin_splitting_meV": 0, "conduction_spin_splitting_coefficient_α_eV_Å": 0}, "structure": {"cell": {"a": 5.607, "b": 5.866, "c": 6.99, "alpha": 108.07, "beta": 97.66, "gamma": 108.79}, "sites": [["Ca", "2i", 0.3481, 0.7022, 0.2345], ["Mg", "1a", 0, 0, 0], ["V", "2i", 0.3282, 0.6638, 0.7557], ["O", "2i", 0.0743, 0.6601, 0.8726], ["O", "2i", 0.078, 0.9534, 0.2744], ["O", "2i", 0.2826, 0.3513, 0.6128], ["O", "2i", 0.3623, 0.8456, 0.6086], ["O", "2i", 0.3942, 0.2387, 0.05], ["H", "2i", 0.0729, 0.1558, 0.6911], ["H", "2i", 0.1632, 0.118, 0.4014]], "relaxed_in": "r²SCAN", "starting_structure": "a calculated one from the Open Quantum Materials Database"}, "ground_state": {"method": "r²SCAN", "program": "dft", "energy_above_hull_meV_per_atom": 0, "magnetic_order": "none"}, "notes_on_the_results": {"notes": ["Without the coupling, neither edge is a threefold level that lies clear of the other bands, so no split-off energy is given."]}, "run_times": {"this_property": ["r²SCAN+SOC single point with band energies (19 atoms, 48 k-points, with a search for the band edges over many further k-points): 10 s on 16 vCPUs (AMD EPYC)."]}}